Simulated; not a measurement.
{"material": "amorphous SiO₂/largely crystalline HfO₂ with an oxide layer of 50% Hg and 50% Yb", "family": "dipole layers between amorphous silica and largely crystalline hafnia", "design": {"dopant": "Yb", "codopant": "Hg", "share": 50}, "added_cations_1e14_per_cm2": {"Hg": 3.63, "Yb": 3.63}, "method": "Learned potentials made this structure. NEP89 quenched the two films, and PET-MAD relaxed them, and then, with every mass set to 25 u, melted the middle of the stack at 5000 K, held it at 3200 K for 4.5 ps, cooled it to 1400 K in 9 ps and then to 100 K, and relaxed it. r²SCAN in VASP at 420 eV (PAW, Γ point, dipole correction) then relaxed it for up to 12 steps, towards 0.12 eV/Å. Atoms tagged 0 stayed where the potentials put them, and those tagged 2 moved as one body. A threshold shift is the vacuum step of a blank, which is the same stack with a layer of HfO₂, less this stack's. The learned potential is poor for open 4f shells, so it melted Lu in place of Yb, and only the DFT relaxation tells the two apart. There Yb is trivalent, with its 4f electrons held in the core, so their levels are left out of the gap. Our DFT code has no PAW file of Eu, Gd or Yb with 4f in the core, so VASP calculated these cells. The undoped ones are our DFT code's.", "check_against_measurements": "This method missed its check: for six elements, differences between mean shifts were 0.32 V off, where 0.25 was allowed and predicting no change gives 0.44. That supports a large change's direction, and not its size. The other quantities are unchecked. No measured shift was compared for Hg. No measured shift was compared for Yb.", "limits": "There is no silicon channel, gate metal or fixed charge, and the layer was put at the interface by hand. The potentials have no explicit long-range electrostatics. PET-MAD's energies favour large dipoles more than r²SCAN's do, so it probably exaggerates differences between layers. The slab's free faces can set its gap. The melt's height is fixed by an assumed volume for each oxide, which the added thickness mostly repeats.", "note": "This is one small glass. Its step scatters from glass to glass by 0.6 to 1.2 V, depending on the layer, so only the mean of many is a prediction. A state's shares are of its weight inside VASP's PAW spheres, and another division would give other shares.", "zero_of_the_shifts": "The blank only adds HfO₂ to HfO₂, which should shift nothing, yet its vacuum step lies 0.26 ± 0.05 V from that of the stack with no layer, for an unknown cause. So the zero of these shifts is unsure by about that much, and those from the blank were mostly more negative than the measured ones.", "r2SCAN": {"vacuum_step_hafnia_less_silica_eV": -1.061, "slab_gap_eV": 0.706, "highest_filled_state_shares": {"Si": 0.0, "O": 0.93, "Hf": 0.06, "Hg": 0.01, "Yb": 0.01}, "lowest_empty_state_shares": {"Si": 0.01, "O": 0.45, "Hf": 0.02, "Hg": 0.51, "Yb": 0.01}, "threshold_shift_V": -1.341, "largest_force_left_eV_per_angstrom": 0.947, "dopants": {"Hg": {"effective_coordination_number": 2.53, "oxygen_bond_angstrom": 2.119, "share_of_its_oxygens_on_Si": 0.44, "share_of_its_oxygens_on_Hf": 0.67}, "Yb": {"effective_coordination_number": 4.38, "oxygen_bond_angstrom": 2.156, "share_of_its_oxygens_on_Si": 0.23, "share_of_its_oxygens_on_Hf": 0.69}}, "Si_O_Si_bridges": 44, "oxygens_on_one_Si": 8, "O_O_bonds": 0}, "structure_from_the_learned_potentials": {"cell_angstrom": [10.5, 10.5, 29.0], "elements": "Si O O O O O Si Si Si O O Si O O O O Si O Si O O Si Si O O O Si O O Si O O Si Si O Si O Si O O Si Si Si O O O O O Si O O O O O O O O O Si O O O Si O Si O Si O O O Si O Hf Hf Hf O O O O O O O O O O O O Hf Hf Hf O O Hf Hf Hf O Hf Hf O Hf Hf O O O O O Hf O O O Hf Hf O Hf O O O Hf O Hf O O O O O O O O Hf O O O O O O Hf Hf Hf O Hf O O O O O Hg Yb Hg O O O Hg Yb O Yb Hg Yb O O O O O", "tags": "111000101110100101011000000101000111100011001001010100101011011010010101222211222112211111121122212121211122111121112212211112222212212122211122111111111111111111", "positions_angstrom": [[8.862, 6.108, 11.32], [8.934, 5.298, 9.904], [4.697, 10.385, 10.086], [1.648, 9.165, 5.622], [3.771, 7.743, 5.244], [7.476, 1.032, 5.885], [0.64, 4.951, 13.049], [8.667, 5.42, 8.298], [6.357, 4.722, 12.534], [10.027, 4.242, 14.01], [3.888, 4.093, 10.512], [5.131, 8.196, 6.031], [0.542, 10.284, 12.74], [7.151, 5.95, 8.178], [3.136, 3.356, 7.187], [3.482, 7.895, 12.46], [9.757, 3.975, 6.276], [7.75, 5.618, 12.431], [4.71, 3.02, 7.159], [4.612, 2.022, 11.532], [1.636, 4.281, 9.37], [0.182, 9.459, 6.238], [2.316, 7.725, 5.94], [6.136, 0.165, 7.907], [9.752, 8.157, 5.901], [8.655, 4.036, 7.464], [6.038, 0.501, 6.348], [1.454, 8.63, 10.893], [9.465, 2.635, 5.471], [2.386, 4.53, 10.791], [4.958, 1.707, 6.221], [1.26, 6.576, 5.521], [10.224, 6.617, 6.086], [4.038, 0.537, 11.423], [4.35, 10.001, 17.775], [5.19, 3.026, 10.356], [6.924, 3.871, 13.846], [5.891, 5.716, 7.189], [1.317, 1.88, 8.489], [0.708, 3.971, 6.993], [6.194, 0.195, 9.534], [2.695, 7.611, 11.102], [0.189, 0.71, 8.648], [9.818, 6.382, 7.657], [6.665, 1.671, 10.085], [0.458, 9.828, 7.814], [9.933, 0.17, 5.522], [6.333, 3.95, 11.103], [9.016, 1.282, 6.238], [1.519, 3.939, 12.062], [6.062, 6.858, 6.015], [0.034, 0.315, 10.198], [9.345, 1.273, 7.859], [4.539, 5.926, 8.081], [3.729, 7.748, 9.874], [2.402, 7.455, 7.55], [6.13, 8.322, 12.471], [9.585, 5.311, 5.348], [1.113, 10.179, 11.274], [2.219, 6.103, 11.067], [4.741, 8.423, 7.602], [4.454, 10.281, 12.791], [7.504, 8.81, 11.702], [5.104, 2.772, 8.704], [4.699, 8.71, 13.179], [5.697, 9.625, 5.525], [1.774, 3.389, 8.058], [8.397, 7.614, 11.042], [5.662, 4.224, 6.59], [5.072, 5.518, 12.965], [3.788, 7.325, 8.357], [7.168, 9.664, 10.33], [4.42, 4.501, 23.316], [7.92, 9.754, 23.334], [6.17, 1.837, 22.219], [7.92, 0.722, 21.942], [2.703, 7.202, 20.045], [7.769, 1.814, 18.006], [6.172, 8.459, 23.703], [4.421, 3.248, 21.731], [7.924, 8.503, 21.749], [7.925, 7.463, 18.059], [2.672, 9.728, 19.98], [6.168, 5.648, 23.749], [6.167, 0.403, 23.755], [5.974, 0.711, 15.987], [6.094, 2.32, 20.011], [2.881, 6.11, 18.332], [4.426, 8.873, 19.526], [6.193, 6.28, 18.029], [6.212, 7.414, 20.087], [4.42, 0.721, 21.934], [9.402, 5.948, 18.489], [0.895, 2.842, 19.457], [4.42, 9.755, 23.331], [0.92, 0.722, 21.935], [0.92, 4.503, 23.322], [8.058, 3.039, 19.517], [4.422, 8.501, 21.748], [5.897, 0.895, 17.932], [7.918, 4.501, 23.32], [4.707, 5.08, 18.858], [2.67, 0.405, 23.752], [2.363, 4.176, 18.731], [9.364, 7.473, 14.655], [6.361, 9.941, 19.378], [2.672, 7.091, 22.228], [9.666, 3.209, 23.695], [9.664, 1.884, 20.14], [0.922, 2.058, 17.671], [4.238, 3.293, 19.606], [1.106, 8.639, 19.458], [9.673, 8.462, 23.705], [7.953, 8.668, 19.666], [9.521, 5.544, 16.543], [9.902, 4.227, 19.333], [7.921, 5.977, 21.936], [9.669, 1.84, 22.223], [4.451, 2.292, 17.909], [9.672, 7.092, 22.23], [2.672, 5.65, 23.749], [3.667, 3.747, 15.329], [9.734, 9.638, 19.137], [9.576, 7.273, 20.138], [2.682, 2.094, 20.165], [2.671, 3.21, 23.687], [0.915, 3.249, 21.737], [9.671, 0.404, 23.756], [2.67, 1.838, 22.218], [7.92, 3.249, 21.734], [7.517, 4.869, 18.782], [9.67, 5.65, 23.749], [0.922, 5.974, 21.935], [1.754, 8.957, 17.628], [0.92, 8.5, 21.748], [9.999, 9.34, 14.144], [0.92, 9.756, 23.33], [6.171, 7.092, 22.228], [6.169, 3.207, 23.688], [3.082, 9.301, 16.149], [2.804, 0.573, 15.583], [6.403, 5.9, 16.117], [4.421, 5.974, 21.931], [2.67, 8.462, 23.702], [1.252, 8.724, 15.049], [6.175, 2.327, 14.904], [2.785, 2.359, 16.545], [9.494, 2.099, 13.829], [8.405, 9.571, 12.781], [2.78, 6.467, 16.378], [4.429, 8.393, 14.739], [9.84, 0.379, 17.39], [8.186, 5.679, 14.903], [4.493, 7.476, 18.051], [0.718, 6.806, 15.801], [8.084, 1.705, 11.698], [3.787, 5.651, 14.645], [2.455, 0.566, 11.156], [9.571, 0.414, 15.291], [10.269, 5.965, 12.082], [0.812, 6.667, 18.22], [1.639, 5.771, 14.033]]}, "structure_after_r2SCAN": {"cell_angstrom": [10.5, 10.5, 29.0], "elements": "Si O O O O O Si Si Si O O Si O O O O Si O Si O O Si Si O O O Si O O Si O O Si Si O Si O Si O O Si Si Si O O O O O Si O O O O O O O O O Si O O O Si O Si O Si O O O Si O Hf Hf Hf O O O O O O O O O O O O Hf Hf Hf O O Hf Hf Hf O Hf Hf O Hf Hf O O O O O Hf O O O Hf Hf O Hf O O O Hf O Hf O O O O O O O O Hf O O O O O O Hf Hf Hf O Hf O O O O O Hg Yb Hg O O O Hg Yb O Yb Hg Yb O O O O O", "tags": "111000101110100101011000000101000111100011001001010100101011011010010101222211222112211111121122212121211122111121112212211112222212212122211122111111111111111111", "positions_angstrom": [[8.926, 6.117, 11.327], [8.95, 5.351, 9.904], [4.686, 10.427, 10.068], [1.648, 9.165, 5.622], [3.771, 7.743, 5.244], [7.476, 1.032, 5.885], [0.65, 4.767, 12.961], [8.667, 5.42, 8.298], [6.432, 4.629, 12.374], [9.916, 3.954, 13.701], [3.869, 4.06, 10.514], [5.131, 8.196, 6.031], [0.399, 10.431, 12.711], [7.151, 5.95, 8.178], [3.136, 3.356, 7.187], [3.564, 7.835, 12.452], [9.757, 3.975, 6.276], [7.774, 5.592, 12.371], [4.71, 3.02, 7.159], [4.693, 2.024, 11.542], [1.641, 4.334, 9.329], [0.182, 9.459, 6.238], [2.316, 7.725, 5.94], [6.136, 0.165, 7.907], [9.752, 8.157, 5.901], [8.655, 4.036, 7.464], [6.038, 0.501, 6.348], [1.455, 8.637, 11.047], [9.465, 2.635, 5.471], [2.377, 4.517, 10.75], [4.958, 1.707, 6.221], [1.26, 6.576, 5.521], [10.224, 6.617, 6.086], [4.07, 0.545, 11.438], [4.371, 9.812, 17.56], [5.162, 3.047, 10.324], [7.03, 3.565, 13.511], [5.891, 5.716, 7.189], [1.317, 1.88, 8.489], [0.708, 3.971, 6.993], [6.193, 0.162, 9.512], [2.694, 7.588, 11.141], [0.189, 0.71, 8.648], [9.818, 6.382, 7.657], [6.749, 1.605, 10.106], [0.458, 9.828, 7.814], [9.933, 0.17, 5.522], [6.368, 3.983, 10.895], [9.016, 1.282, 6.238], [1.513, 3.806, 11.944], [6.062, 6.858, 6.015], [0.064, 0.308, 10.194], [9.345, 1.273, 7.859], [4.539, 5.926, 8.081], [3.664, 7.752, 9.87], [2.402, 7.455, 7.55], [6.207, 8.265, 12.476], [9.585, 5.311, 5.348], [1.111, 10.215, 11.313], [2.221, 6.071, 11.121], [4.741, 8.423, 7.602], [4.554, 10.247, 12.756], [7.498, 8.816, 11.652], [5.104, 2.772, 8.704], [4.761, 8.671, 13.162], [5.697, 9.625, 5.525], [1.774, 3.389, 8.058], [8.571, 7.687, 11.201], [5.662, 4.224, 6.59], [5.18, 5.42, 12.889], [3.788, 7.325, 8.357], [7.118, 9.536, 10.24], [4.474, 4.223, 23.014], [7.974, 9.475, 23.032], [6.224, 1.558, 21.917], [7.974, 0.443, 21.64], [2.709, 6.88, 19.772], [7.85, 1.565, 17.748], [6.225, 8.181, 23.401], [4.475, 2.97, 21.429], [7.978, 8.224, 21.447], [7.947, 7.186, 17.763], [2.708, 9.4, 19.667], [6.222, 5.37, 23.447], [6.22, 0.124, 23.453], [6.098, 0.429, 15.747], [6.151, 2.031, 19.706], [2.936, 5.841, 18.094], [4.482, 8.629, 19.294], [6.203, 6.028, 17.836], [6.267, 7.12, 19.789], [4.474, 0.442, 21.632], [9.416, 5.693, 18.229], [0.947, 2.669, 19.205], [4.473, 9.477, 23.029], [0.973, 0.444, 21.633], [0.974, 4.224, 23.02], [8.11, 2.804, 19.259], [4.476, 8.222, 21.446], [5.997, 0.65, 17.691], [7.972, 4.222, 23.018], [4.747, 4.832, 18.64], [2.724, 0.127, 23.45], [2.448, 3.888, 18.375], [9.242, 7.479, 14.522], [6.426, 9.658, 19.088], [2.725, 6.813, 21.926], [9.72, 2.931, 23.393], [9.739, 1.641, 19.829], [0.884, 1.975, 17.336], [4.304, 3.014, 19.331], [1.138, 8.3, 19.205], [9.727, 8.183, 23.403], [7.976, 8.369, 19.398], [9.526, 5.349, 16.237], [9.932, 4.001, 19.093], [7.974, 5.698, 21.634], [9.723, 1.561, 21.921], [4.568, 2.071, 17.613], [9.725, 6.814, 21.928], [2.726, 5.371, 23.447], [3.886, 3.494, 15.124], [9.755, 9.304, 18.951], [9.605, 6.974, 19.841], [2.722, 1.847, 19.848], [2.725, 2.931, 23.385], [0.969, 2.971, 21.435], [9.725, 0.126, 23.454], [2.724, 1.56, 21.916], [7.973, 2.971, 21.432], [7.553, 4.61, 18.489], [9.724, 5.371, 23.447], [0.975, 5.696, 21.633], [1.627, 8.716, 17.318], [0.974, 8.221, 21.446], [10.063, 9.267, 14.097], [0.974, 9.478, 23.028], [6.224, 6.813, 21.926], [6.223, 2.929, 23.386], [3.136, 9.191, 16.046], [2.776, 0.435, 15.431], [6.278, 5.689, 15.867], [4.475, 5.696, 21.629], [2.724, 8.183, 23.4], [1.259, 8.574, 14.74], [6.021, 2.138, 14.69], [2.84, 2.245, 16.363], [9.715, 2.107, 14.411], [8.294, 9.833, 12.684], [2.803, 6.331, 16.177], [4.537, 8.333, 14.709], [9.943, 0.3, 17.489], [8.113, 5.668, 14.75], [4.521, 7.243, 17.825], [0.742, 6.711, 15.701], [7.815, 1.347, 11.99], [3.918, 5.414, 14.593], [2.476, 0.576, 11.243], [9.582, 0.324, 15.249], [10.306, 5.878, 12.107], [0.84, 6.364, 17.965], [1.604, 5.473, 14.041]]}, "run_times": ["melt and quench of 2 cells with the learned potential PET-MAD, 64 runs (162 atoms): 2,066 to 5,110 s each on 4 vCPUs (AMD EPYC, Intel Xeon).", "r²SCAN relaxation in VASP, 114 runs (162 atoms): 1,235 to 19,064 s each on 16 vCPUs (AMD EPYC, Intel Xeon).", "HSE06 single point in VASP, 3 runs (162 atoms): 1,603 to 1,974 s each on 16 vCPUs (AMD EPYC)."]}